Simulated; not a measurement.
{"material": "amorphous SiO₂/largely crystalline HfO₂ with an oxide layer of 75% Po and 25% In", "family": "dipole layers between amorphous silica and largely crystalline hafnia", "design": {"dopant": "Po", "codopant": "In", "share": 25}, "added_cations_1e14_per_cm2": {"In": 1.81, "Po": 5.44}, "method": "Learned potentials made this structure. NEP89 quenched the two films, and PET-MAD relaxed them, and then, with every mass set to 25 u, melted the middle of the stack at 5000 K, held it at 3200 K for 4.5 ps, cooled it to 1400 K in 9 ps and then to 100 K, and relaxed it. r²SCAN at 500 eV (PAW, Γ point, dipole correction) then relaxed it for up to 12 steps, towards 0.12 eV/Å. Atoms tagged 0 stayed where the potentials put them, and those tagged 2 moved as one body. The undoped stacks' and crystalline oxides' values were calculated beforehand in the DFT code, with the same PAW files. A threshold shift is the vacuum step of a blank, which is the same stack with a layer of HfO₂, less this stack's.", "check_against_measurements": "This method missed its check: for six elements, differences between mean shifts were 0.32 V off, where 0.25 was allowed and predicting no change gives 0.44. That supports a large change's direction, and not its size. The other quantities are unchecked. No measured shift was compared for In. No measured shift was compared for Po.", "limits": "There is no silicon channel, gate metal or fixed charge, and the layer was put at the interface by hand. The potentials have no explicit long-range electrostatics. PET-MAD's energies favour large dipoles more than r²SCAN's do, so it probably exaggerates differences between layers. The slab's free faces can set its gap. The melt's height is fixed by an assumed volume for each oxide, which the added thickness mostly repeats.", "note": "This is one small glass. Its step scatters from glass to glass by 0.6 to 1.2 V, depending on the layer, so only the mean of many is a prediction. A state's shares are as the DFT code divides it among the atoms, and another division would give other shares.", "zero_of_the_shifts": "The blank only adds HfO₂ to HfO₂, which should shift nothing, yet its vacuum step lies 0.26 ± 0.05 V from that of the stack with no layer, for an unknown cause. So the zero of these shifts is unsure by about that much, and those from the blank were mostly more negative than the measured ones.", "threshold_shift_of_all_cells_V": {"mean": -0.716, "standard_error": 0.068, "cells": 125, "mean_from_the_stack_with_no_layer": -0.455}, "r2SCAN": {"vacuum_step_hafnia_less_silica_eV": -0.829, "slab_gap_eV": 3.282, "highest_filled_state_shares": {"Si": 0.0, "O": 0.94, "Hf": 0.04, "In": 0.0, "Po": 0.02}, "lowest_empty_state_shares": {"Si": 0.01, "O": 0.49, "Hf": 0.03, "In": 0.05, "Po": 0.43}, "threshold_shift_V": -0.567, "largest_force_left_eV_per_angstrom": 1.184, "dopants": {"In": {"effective_coordination_number": 4.38, "oxygen_bond_angstrom": 2.143, "share_of_its_oxygens_on_Si": 0.22, "share_of_its_oxygens_on_Hf": 0.78}, "Po": {"effective_coordination_number": 3.75, "oxygen_bond_angstrom": 2.1, "share_of_its_oxygens_on_Si": 0.29, "share_of_its_oxygens_on_Hf": 0.57}}, "Si_O_Si_bridges": 43, "oxygens_on_one_Si": 10, "O_O_bonds": 0}, "structure_from_the_learned_potentials": {"cell_angstrom": [10.5, 10.5, 29.0], "elements": "Si O O Si O O O O O O O O O O Si O O O O Si O Si O Si O O O Si O O Si O Si Si O O O O O Si O O Si Si Si Si Si O O O O O O Si Si O O O Si Si Si Si O O O O O O Si Si O O O O Hf O O Hf Hf O O Hf O O O O O Hf Hf O O Hf Hf O O Hf O O O O O Hf O O O Hf Hf Hf O O Hf O O O Hf O O O O O O O O Hf O Hf Hf Hf Hf O O O O O O O O Hf Hf Hf Hf O O O O In In Po O O Po O O O Po Po Po O O Po O O O O O O O", "tags": "10011111001101001000000010101101100110010001010000011001001111001111100122122122222111111222112121112121222112121222112211221121211122121222111111111111111111111111111", "positions_angstrom": [[5.683, 4.789, 9.503], [6.033, 1.217, 6.053], [3.886, 8.082, 8.369], [3.03, 1.63, 11.328], [1.699, 0.701, 11.551], [9.282, 2.893, 13.936], [10.327, 0.666, 9.479], [2.328, 4.337, 14.622], [4.447, 2.524, 7.78], [1.002, 2.716, 5.016], [4.647, 2.891, 16.371], [6.892, 10.422, 12.005], [8.086, 0.843, 7.739], [1.363, 7.91, 9.437], [3.244, 1.565, 8.309], [6.092, 9.52, 7.585], [3.271, 3.038, 12.084], [9.304, 9.105, 7.788], [6.905, 5.936, 5.782], [1.547, 9.244, 5.62], [5.449, 5.414, 8.032], [9.769, 4.477, 8.249], [0.288, 3.91, 7.149], [2.596, 6.413, 5.743], [6.776, 9.546, 14.958], [10.462, 9.365, 5.341], [8.079, 9.955, 9.851], [6.982, 0.121, 6.755], [4.362, 0.8, 11.678], [4.4, 4.939, 10.451], [2.14, 1.703, 5.631], [8.175, 3.57, 11.65], [3.557, 4.628, 11.817], [4.805, 9.402, 8.556], [7.857, 9.764, 5.687], [8.857, 3.382, 9.039], [2.118, 5.322, 11.6], [8.753, 5.523, 7.559], [1.642, 5.239, 5.145], [0.147, 0.956, 11.105], [5.622, 3.816, 5.88], [9.032, 7.354, 5.724], [8.516, 5.862, 5.995], [5.35, 10.019, 11.653], [4.952, 2.414, 6.229], [8.243, 9.697, 11.449], [9.152, 8.893, 6.152], [4.192, 6.049, 5.724], [2.104, 0.169, 5.079], [2.278, 7.878, 5.038], [9.487, 4.816, 5.134], [2.875, 2.036, 9.769], [4.739, 7.652, 15.01], [5.515, 5.344, 6.396], [2.284, 7.912, 8.12], [5.224, 9.414, 10.142], [2.138, 6.531, 7.298], [2.01, 1.713, 7.267], [9.045, 10.478, 8.713], [0.956, 5.993, 12.489], [9.585, 3.477, 12.46], [7.732, 3.828, 10.13], [3.814, 0.082, 8.147], [1.738, 9.137, 7.224], [10.455, 5.327, 9.474], [8.432, 8.125, 11.581], [7.162, 5.39, 10.017], [9.579, 0.046, 11.918], [5.286, 9.092, 14.543], [0.465, 4.179, 5.558], [3.65, 2.209, 5.282], [6.71, 4.27, 14.734], [7.315, 9.969, 23.917], [2.067, 2.958, 23.935], [7.634, 8.148, 19.812], [2.067, 9.963, 23.923], [4.511, 6.455, 23.984], [5.031, 9.994, 18.773], [5.94, 2.958, 22.443], [9.755, 2.962, 23.981], [7.315, 2.966, 23.911], [0.694, 9.964, 22.451], [9.756, 6.465, 23.975], [6.288, 4.437, 18.219], [0.954, 9.926, 20.3], [3.129, 6.112, 16.532], [6.179, 2.877, 20.296], [10.191, 2.874, 18.677], [7.501, 4.685, 19.785], [2.067, 6.465, 23.933], [4.511, 2.953, 23.979], [0.697, 2.964, 22.46], [2.365, 4.639, 19.88], [3.495, 2.877, 20.084], [10.08, 4.713, 22.165], [3.327, 6.271, 14.554], [2.103, 8.211, 21.971], [8.971, 1.18, 18.271], [6.686, 8.916, 18.081], [1.531, 6.689, 13.83], [7.352, 8.212, 21.966], [10.142, 6.269, 18.55], [10.078, 8.214, 22.159], [3.733, 4.46, 18.316], [2.106, 4.716, 21.978], [8.61, 8.213, 23.548], [3.359, 1.206, 23.556], [7.634, 1.203, 19.878], [3.864, 8.45, 18.135], [7.353, 4.721, 21.962], [2.318, 8.26, 19.743], [4.51, 9.956, 23.981], [10.26, 4.919, 12.716], [9.756, 9.963, 23.974], [8.606, 1.213, 23.545], [7.35, 1.214, 21.959], [4.406, 10.308, 15.312], [9.681, 9.819, 16.534], [10.079, 1.216, 22.161], [4.823, 1.206, 22.16], [3.794, 1.101, 18.285], [6.245, 6.525, 20.189], [4.829, 4.709, 22.168], [3.359, 8.205, 23.557], [3.424, 6.476, 19.672], [5.007, 2.864, 18.58], [8.607, 4.713, 23.548], [10.162, 9.947, 18.634], [5.941, 9.959, 22.449], [0.958, 2.909, 20.336], [8.717, 2.942, 20.11], [8.716, 9.967, 20.119], [2.103, 1.218, 21.971], [4.827, 8.207, 22.166], [6.33, 1.122, 18.253], [7.316, 6.464, 23.927], [6.196, 9.972, 20.385], [0.697, 6.464, 22.456], [5.946, 6.459, 22.454], [3.362, 4.706, 23.561], [2.38, 1.168, 19.883], [10.039, 6.315, 16.478], [2.176, 1.563, 15.196], [10.479, 2.515, 11.523], [1.002, 4.591, 18.428], [7.666, 10.387, 16.626], [0.177, 8.094, 15.901], [9.899, 7.306, 9.974], [8.722, 6.298, 20.024], [6.272, 3.231, 9.674], [5.798, 2.514, 14.79], [7.535, 2.039, 15.871], [0.338, 7.254, 11.71], [0.988, 6.522, 20.231], [2.152, 3.344, 16.269], [2.57, 10.348, 16.231], [4.619, 6.369, 17.945], [4.945, 9.1, 12.926], [1.735, 9.026, 14.982], [8.743, 3.924, 15.652], [4.287, 5.284, 13.095], [9.209, 8.114, 18.517], [1.044, 1.187, 18.347], [1.152, 8.459, 18.085], [8.956, 4.546, 18.192], [3.484, 9.921, 20.172], [10.471, 2.994, 16.493]]}, "structure_after_r2SCAN": {"cell_angstrom": [10.5, 10.5, 29.0], "elements": "Si O O Si O O O O O O O O O O Si O O O O Si O Si O Si O O O Si O O Si O Si Si O O O O O Si O O Si Si Si Si Si O O O O O O Si Si O O O Si Si Si Si O O O O O O Si Si O O O O Hf O O Hf Hf O O Hf O O O O O Hf Hf O O Hf Hf O O Hf O O O O O Hf O O O Hf Hf Hf O O Hf O O O Hf O O O O O O O O Hf O Hf Hf Hf Hf O O O O O O O O Hf Hf Hf Hf O O O O In In Po O O Po O O O Po Po Po O O Po O O O O O O O", "tags": "10011111001101001000000010101101100110010001010000011001001111001111100122122122222111111222112121112121222112121222112211221121211122121222111111111111111111111111111", "positions_angstrom": [[5.618, 4.638, 9.452], [6.033, 1.217, 6.053], [3.886, 8.082, 8.369], [3.052, 1.375, 11.366], [1.662, 0.543, 11.578], [9.442, 2.593, 13.78], [10.349, 0.509, 9.457], [2.402, 3.62, 14.409], [4.447, 2.524, 7.78], [1.002, 2.716, 5.016], [4.776, 1.773, 16.206], [6.855, 10.228, 12.074], [8.086, 0.843, 7.739], [1.404, 7.943, 9.465], [3.244, 1.565, 8.309], [6.092, 9.52, 7.585], [3.414, 2.773, 12.07], [9.304, 9.105, 7.788], [6.905, 5.936, 5.782], [1.547, 9.244, 5.62], [5.449, 5.414, 8.032], [9.769, 4.477, 8.249], [0.288, 3.91, 7.149], [2.596, 6.413, 5.743], [6.972, 8.719, 14.779], [10.462, 9.365, 5.341], [8.039, 9.942, 9.871], [6.982, 0.121, 6.755], [4.274, 0.432, 11.838], [4.256, 4.684, 10.304], [2.14, 1.703, 5.631], [8.034, 3.16, 11.556], [3.448, 4.355, 11.695], [4.805, 9.402, 8.556], [7.857, 9.764, 5.687], [8.854, 3.373, 9.019], [1.922, 4.821, 11.502], [8.753, 5.523, 7.559], [1.642, 5.239, 5.145], [0.146, 0.837, 11.063], [5.622, 3.816, 5.88], [9.032, 7.354, 5.724], [8.516, 5.862, 5.995], [5.34, 9.719, 11.694], [4.952, 2.414, 6.229], [8.246, 9.623, 11.458], [9.152, 8.893, 6.152], [4.192, 6.049, 5.724], [2.104, 0.169, 5.079], [2.278, 7.878, 5.038], [9.487, 4.816, 5.134], [2.898, 1.854, 9.82], [4.948, 6.879, 14.868], [5.515, 5.344, 6.396], [2.284, 7.912, 8.12], [5.264, 9.312, 10.122], [2.138, 6.531, 7.298], [2.01, 1.713, 7.267], [9.008, 10.436, 8.716], [0.792, 5.563, 12.37], [9.47, 3.212, 12.305], [7.654, 3.654, 10.083], [3.814, 0.082, 8.147], [1.738, 9.137, 7.224], [10.505, 5.313, 9.427], [8.548, 8.076, 11.566], [7.053, 5.204, 10.103], [9.546, 0.013, 11.925], [5.447, 8.332, 14.431], [0.465, 4.179, 5.558], [3.65, 2.209, 5.282], [6.747, 3.469, 14.804], [7.442, 8.636, 23.747], [2.194, 1.625, 23.764], [7.703, 6.856, 19.635], [2.194, 8.63, 23.752], [4.637, 5.122, 23.814], [5.154, 8.669, 18.569], [6.066, 1.626, 22.273], [9.881, 1.629, 23.81], [7.441, 1.633, 23.741], [0.821, 8.631, 22.281], [9.883, 5.132, 23.804], [6.468, 3.14, 18.07], [1.078, 8.606, 20.097], [3.446, 4.935, 16.384], [6.324, 1.553, 20.107], [10.361, 1.608, 18.451], [7.672, 3.391, 19.643], [2.194, 5.132, 23.763], [4.638, 1.62, 23.808], [0.823, 1.632, 22.29], [2.527, 3.341, 19.725], [3.642, 1.528, 19.858], [10.207, 3.38, 21.995], [3.269, 5.788, 14.602], [2.23, 6.878, 21.801], [9.089, -0.12, 18.047], [6.65, 7.439, 17.968], [1.258, 5.897, 13.865], [7.478, 6.88, 21.796], [10.336, 5.106, 18.469], [10.205, 6.882, 21.989], [3.894, 3.216, 18.184], [2.233, 3.383, 21.808], [8.736, 6.881, 23.378], [3.486, -0.127, 23.386], [7.746, -0.09, 19.712], [3.935, 7.12, 18.051], [7.48, 3.388, 21.792], [2.473, 6.938, 19.62], [4.637, 8.623, 23.811], [9.947, 4.724, 12.391], [9.883, 8.631, 23.804], [8.733, -0.12, 23.375], [7.477, -0.119, 21.789], [4.597, 9.457, 15.328], [9.937, 8.619, 16.315], [10.206, -0.116, 21.991], [4.95, -0.126, 21.989], [3.848, -0.226, 17.982], [6.365, 5.181, 20.01], [4.955, 3.377, 21.998], [3.486, 6.872, 23.386], [3.587, 5.171, 19.598], [5.149, 1.6, 18.357], [8.733, 3.38, 23.378], [10.272, 8.595, 18.458], [6.068, 8.626, 22.278], [1.098, 1.605, 20.132], [8.881, 1.617, 19.887], [8.837, 8.671, 19.906], [2.23, -0.115, 21.801], [4.954, 6.874, 21.996], [6.452, -0.19, 18.051], [7.443, 5.132, 23.757], [6.318, 8.673, 20.197], [0.824, 5.131, 22.286], [6.072, 5.127, 22.283], [3.489, 3.374, 23.391], [2.482, -0.138, 19.712], [10.217, 5.033, 16.312], [2.371, 0.67, 14.945], [10.463, 2.415, 11.322], [1.183, 3.348, 18.252], [7.955, 9.508, 16.366], [0.324, 6.882, 15.647], [10.008, 7.249, 10.012], [8.876, 5.054, 19.899], [6.235, 3.085, 9.511], [6.057, 1.667, 14.658], [7.738, 1.08, 15.707], [0.45, 6.972, 11.721], [1.134, 5.187, 20.114], [2.362, 2.52, 15.982], [2.713, 9.51, 16.085], [4.845, 5.133, 17.904], [5.047, 8.596, 12.837], [2.276, 7.648, 15.196], [8.96, 3.163, 15.708], [4.094, 5.186, 12.881], [9.204, 6.831, 18.25], [1.147, -0.116, 18.152], [1.168, 6.929, 18.022], [9.14, 3.341, 18.092], [3.618, 8.662, 19.993], [10.581, 1.955, 16.288]]}, "run_times": ["melt and quench of 2 cells with the learned potential PET-MAD, 64 runs (167 atoms): 2,156 to 4,934 s each on 4 vCPUs (AMD EPYC, Intel Xeon).", "r²SCAN relaxation, 125 runs (167 atoms): 555 to 2,486 s each on 16 vCPUs (AMD EPYC, Intel Xeon).", "HSE06 single point, 4 runs (167 atoms): 668 to 1,699 s each on 16 vCPUs (AMD EPYC, Intel Xeon)."]}